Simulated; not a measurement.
{"formula": "Cu2MgSnSe4", "space_group": "P-42m", "property": "lattice thermal conductivity", "of": {"temperature_K": 300}, "method": {"name": "the phonons' Boltzmann equation with three-phonon, four-phonon and isotope scattering but none by electrons, and wave-like tunnelling between branches, on forces from r²SCAN", "program": "The DFT code, phono3py 4.13 and FourPhonon 1.3, with our own scripts for the force constants", "known_error": "In our test of r²SCAN near 300 K on 44 crystals that are bonded in three dimensions, it lay typically 13% above single crystals' measured values and 50% above polycrystals', and one in ten was off by a factor of 2. None of those was a metal or a magnet, or held hydrogen."}, "notes": ["The crystal is taken as perfectly ordered, and any mixing of its elements on one kind of site, as in a solid solution, would usually lower the conductivity, and greatly if their masses differ widely.", "The conductivity is a mean over directions, for the perfect lattice as it is at 0 K, whether or not that survives to this temperature.", "The force constants were fitted to the forces in 140 randomly displaced supercells, without the long-range forces of Born charges, which need a gap.", "In r²SCAN the crystal has no gap, or one of under 0.1 eV. Heat that electrons carry, which is most of a good metal's, is left out, and so is their scattering of phonons. In our test, InAs, InSb and black phosphorus, whose calculated gaps are under 0.1 eV, came within 13% of their measured conductivities. Cu, TiC and θ-TaN came within 15% of the lattice's part in published calculations that have that scattering, but W was 4 times as high. Al was about 2 to 3.5 times as high as published even without it. TiN, HfN, TaC and NbC, which were checked for their high values, were 4 to 9 times as high as published lattice parts.", "The strongest bonds set the cubic forces' share, which says little of a loosely held atom.", "The carriers' medians are weighted by the heat that each mode carries, and that of the free path needn't be the product of the other two. These medians follow whichever modes still carry the heat, so more scattering can raise them.", "Branches are counted from the lowest at each wavevector.", "The phonons' mesh has 1,331 wavevectors, and a listed mode's share of the heat is that of all its equivalent wavevectors together. The modes nearest Γ also stand for the longer waves that the mesh misses, so their shares, and those of the lowest frequencies, depend on the mesh. The four-phonon rates are sampled at random, so the lifetime and share of a mode that is scattered mostly that way can be far off.", "Tunnelling between branches is in the conductivity, and is left out of the shares of the heat and of the medians.", "The grains' walls are taken to scatter every phonon. The values by axis within one grain have the bulk crystal's tunnelling.", "The heat capacity and the diffusivity too are the vibrations' alone.", "The supercells' electrons are smeared by 0.2 eV, which weakens any anomaly that comes from the Fermi surface.", "Wavevectors q are in the reciprocal axes of the conventional cell.", "The values leave out spin–orbit coupling.", "The remaining notes are on the crystal's structure and ground state.", "r²SCAN puts Cu's and Ag's filled d levels too high, so such a compound's gap is typically 0.6 to 1.1 eV too narrow, and can close."], "values": {"conductivity_W_per_m_K": 5.2, "conductivity_by_axis_W_per_m_K": {"a": 5.4, "b": 5.4, "c": 4.7}, "isotopically_pure_conductivity_W_per_m_K": 5.2, "conductivity_in_100_nm_grains_W_per_m_K": 2.5, "conductivity_by_axis_within_one_100_nm_grain_W_per_m_K": {"a": 2.7, "b": 2.7, "c": 2.1}, "frequency_below_which_heat_is_carried_in_100_nm_grains_cm-1": {"50%": 46, "90%": 84}, "percent_of_heat_by_the_lowest_three_branches_in_100_nm_grains": 65, "lattice_thermal_diffusivity_mm2_per_s": 3.1, "isochoric_heat_capacity_MJ_per_m3_K": 1.64, "heat_carriers": {"median_free_path_nm": 120, "median_speed_km_per_s": 2.0, "median_lifetime_ps": 59, "percent_of_heat_capacity_that_carries_half_the_heat": 0.51}, "frequency_below_which_heat_is_carried_cm-1": {"50%": 31, "90%": 69}, "percent_of_heat_by_frequency_cm-1": {"0 to 20": 24, "20 to 30": 24, "30 to 40": 20, "40 to 50": 10, "50 to 60": 6, "60 to 70": 6, "70 to 80": 4, "80 to 90": 2, "over 90": 4}, "percent_of_heat_by_branch": {"1": 33, "2": 28, "3": 21, "4": 2, "5": 3, "6": 3, "7 to 24": 10}, "modes_that_carry_the_most_heat": [{"branch": 3, "at": "q = (1/11, 0, 0)", "equivalent_wavevectors": 4, "frequency_cm-1": 20, "speed_km_per_s": 3.9, "lifetime_ps": 130, "percent_of_heat": 4.5}, {"branch": 3, "at": "q = (1/11, 0, 1/11)", "equivalent_wavevectors": 8, "frequency_cm-1": 31, "speed_km_per_s": 4.0, "lifetime_ps": 62, "percent_of_heat": 4.1}, {"branch": 1, "at": "q = (1/11, 0, 0)", "equivalent_wavevectors": 4, "frequency_cm-1": 13, "speed_km_per_s": 2.3, "lifetime_ps": 300, "percent_of_heat": 3.9}, {"branch": 2, "at": "q = (1/11, 0, 0)", "equivalent_wavevectors": 4, "frequency_cm-1": 13, "speed_km_per_s": 2.5, "lifetime_ps": 240, "percent_of_heat": 3.4}, {"branch": 1, "at": "q = (1/11, 0, 1/11)", "equivalent_wavevectors": 8, "frequency_cm-1": 12, "speed_km_per_s": 1.6, "lifetime_ps": 310, "percent_of_heat": 3.2}, {"branch": 2, "at": "q = (1/11, 0, 1/11)", "equivalent_wavevectors": 8, "frequency_cm-1": 18, "speed_km_per_s": 2.4, "lifetime_ps": 130, "percent_of_heat": 3.1}, {"branch": 3, "at": "q = (0, 0, 1/11)", "equivalent_wavevectors": 2, "frequency_cm-1": 20, "speed_km_per_s": 3.8, "lifetime_ps": 160, "percent_of_heat": 2.8}, {"branch": 3, "at": "q = (1/11, 1/11, 0)", "equivalent_wavevectors": 4, "frequency_cm-1": 32, "speed_km_per_s": 4.1, "lifetime_ps": 59, "percent_of_heat": 2.0}], "heat_capacity_weighted_anharmonic_linewidth_percent_of_frequency": 2.3, "cubic_forces_at_classical_thermal_displacements_percent_of_harmonic": 24, "four_phonon_percent_of_heat_carrying_phonons_scattering": 17, "tunnelling_percent_of_conductivity": 2}, "structure": {"cell": {"a": 5.795, "c": 5.714}, "sites": [["Cu", "2e", 0.5, 0, 0], ["Mg", "1b", 0.5, 0.5, 0.5], ["Sn", "1c", 0, 0, 0.5], ["Se", "4n", 0.2518, 0.2518, 0.2259]], "relaxed_in": "r²SCAN", "starting_structure": "a calculated one from the Open Quantum Materials Database"}, "ground_state": {"method": "r²SCAN", "program": "dft", "energy_above_hull_meV_per_atom": 25, "magnetic_order": "none"}, "notes_on_the_results": {"notes": ["The conductivity would be 21% higher without four-phonon scattering, and 1% lower in the relaxation-time approximation.", "Our own correction for the longest sound waves, which phono3py's mesh samples poorly, gives 15% of the conductivity.", "Tunnelling isn't calculated again for the mean values without four-phonon scattering, with one isotope of each element and in grains, but is held at 0.09 W/(m K).", "By the fitted force constants, the lowest optical mode at Γ is 52 cm⁻¹, with 70% of its kinetic energy on Cu and 30% on Se; and the lowest mode of the waves that double the cell, at A, is 39 cm⁻¹, moving the atoms mostly perpendicular to c, with 53% of its kinetic energy on Cu and 47% on Se. Under 40 cm⁻¹ the fit can be off by tens of cm⁻¹, and can hide a weak instability.", "A separate calculation of its harmonic spectrum, by frozen waves, found no imaginary mode at its own wavevectors."]}, "run_times": {"this_property": ["Drawing of randomly displaced supercells: 1 s on 4 vCPUs (AMD EPYC).", "r²SCAN single point, 144 runs: from 14 s (24 atoms, 3×3×3 k-mesh) to 61 s (40 atoms, 72 k-points) on 16 vCPUs, summing to 76 min.", "phono3py and FourPhonon, phonon Boltzmann transport with three-phonon scattering and randomly sampled four-phonon processes, after a fit of force constants to given forces (8 atoms, 1,331 three-phonon q-points): 2.7 min on 16 vCPUs (Intel Xeon).", "Together these used 21 vCPU-hours."]}}